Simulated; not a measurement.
{"formula": "CeAuZn", "space_group": "Pnma", "property": "altermagnetism and spin splitting", "method": {"name": "r²SCAN", "program": "dft", "known_error": "Its classing of a given order agreed with a second analysis for all 137 antiferromagnets in our tests, so it is as sure as the calculated order and structure."}, "notes": ["The values leave out spin–orbit coupling.", "The remaining notes are on the crystal's structure and ground state.", "r²SCAN leaves the 4f electron of trivalent Ce at the Fermi level, which can make an insulator a metal. A partly filled 4f shell has several states in r²SCAN, and a calculation can end in one that is up to 0.1 eV per atom above the lowest.", "r²SCAN can give a metal moments that are too large, or that the real one lacks, and can choose the wrong order."], "caution": "The crystal's structure or ground state is in some doubt; see the notes after the results.", "values": {"is_altermagnet": false, "largest_spin_moment_within_a_sphere_μB": 1.01, "best_other_order_less_best_altermagnet_meV_per_magnetic_atom": -6.5}, "structure": {"cell": {"a": 7.126, "b": 4.628, "c": 7.985}, "sites": [["Ce", "4c", 0.0074, 0.25, 0.2191], ["Au", "4c", 0.2785, 0.25, 0.9126], ["Zn", "4c", 0.1975, 0.25, 0.5812]], "relaxed_in": "r²SCAN", "starting_structure": "a calculated one from the Materials Project"}, "ground_state": {"method": "r²SCAN", "program": "dft", "energy_above_hull_meV_per_atom": 0, "magnetic_order": "antiferromagnetic", "kind_of_order_is_decided_in_this_method": false}, "notes_on_the_results": {"notes": ["In the calculated order, spins are parallel out to 3.60 Å, and opposed in all of the Ce–Ce pairs at 4.20 Å and in none at 4.63 Å. The real crystal's pattern can be another.", "It isn't an altermagnet, since an inversion takes one spin's atoms to the other's, which makes the two spins' bands the same at every k-point. Of the orders that were searched, the best altermagnet lies 6.5 meV per Ce higher. That compares the best order of each sort on the structure and k-points of the search's rougher runs, and so leaves out what each gains by relaxing.", "The remaining notes are on the crystal's structure and ground state.", "Learned potentials relaxed some other structures of this formula and put them higher, and DFT didn't calculate them, so one may still be lower.", "The magnetic order is undecided, since the lowest states are too close to rank with confidence."]}}